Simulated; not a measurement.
{"formula": "CaZnSi2O6", "space_group": "C2/c", "property": "refractive index and optical absorption", "method": {"name": "r²SCAN by independent particles, moved to HSE06's gap, without excitons, local fields, phonons or spin–orbit coupling", "program": "dft", "known_error": "In our tests on 54 crystals with direct gaps over 1.2 eV, it missed the refractive index measured below the gap by 3% on average, while Abbe numbers were about a quarter too high, and absorption near the edge was often only half the measured."}, "notes": ["The onsets share the error of HSE06's gap. In our tests on 19 crystals other than halides to which it gave over 6 eV, HSE06 missed the measured gap, mostly an edge of absorption, by 0.65 eV on average, and was usually too narrow.", "The remaining notes are on the crystal's structure and ground state.", "The gap in r²SCAN is typically 20 to 30% too narrow, by our tests."], "structure": {"cell": {"a": 9.815, "b": 8.949, "c": 5.257, "beta": 105.94}, "sites": [["Ca", "4e", 0, 0.201, 0.25], ["Zn", "4e", 0, 0.5943, 0.25], ["Si", "8f", 0.2135, 0.0927, 0.7698], ["O", "8f", 0.1164, 0.4111, 0.1441], ["O", "8f", 0.1396, 0.2492, 0.6777], ["O", "8f", 0.1499, 0.0185, 0.0048]], "relaxed_in": "r²SCAN", "starting_structure": "a measured one from the Crystallography Open Database"}, "values": {"refractive_index_at_long_wavelengths": 1.7, "electronic_permittivity": 2.89, "refractive_index_at_589_nm": 1.71, "refractive_index_at_589_nm_by_polarisation": {"at 36° from c": 1.7, "along b": 1.71, "at 52° from a": 1.73}, "birefringence_at_long_wavelengths": 0.032, "birefringence_at_589_nm": 0.033, "abbe_number": 72, "onset_of_direct_absorption_at_1_per_μm_eV": 6.69, "onset_above_band_gap_eV": 0.51, "onset_of_direct_absorption_at_10_per_μm_eV": 7.84, "direct_absorption_at_589_nm_per_μm": 0, "efficiency_of_an_ideal_solar_cell_0.5_μm_thick_by_direct_absorption_percent": 0.0}, "measured": ["Measured: refractive index 1.72 (powder, at 589 nm, middle principal value, optical microscopy)."], "ground_state": {"method": "r²SCAN", "program": "dft", "energy_above_hull_meV_per_atom": 10, "magnetic_order": "none"}, "notes_on_the_results": {"notes": ["Every transition is moved up by 1.29 eV, which makes the least direct gap 6.35 eV, as in HSE06. The band gap in HSE06 is 6.18 eV, and without phonons nothing is absorbed between the two.", "The transition across r²SCAN's least direct gap, at Γ, is forbidden or nearly so: its Kane energy 2|p|²/m is under 0.01 eV. The first transition at that point whose mean Kane energy is 1 eV or more lies 0.29 eV higher.", "Direct absorption that is under 1 per μm, but can still matter in a thick piece, begins at the least direct gap of 6.35 eV.", "Some polarisation reaches 1 per μm at 6.60 eV, and at 7.12 eV all of them do, a spread of 0.52 eV.", "Up to 13 eV, the mean ε₂, smoothed, has a peak of 3.7 at 11.9 eV."]}, "run_times": {"this_property": ["HSE06 single point with band energies (20 atoms, 30 k-points, bands at 2 k-points): 36 s on 16 vCPUs (AMD EPYC).", "r²SCAN single point with independent-particle optics, 2 runs (20 atoms, 75 k-points): 15 s (1 k-point for the optics, 45 empty bands) and 4.0 min (62 empty bands) on 4 vCPUs (AMD EPYC).", "Together these used 27 vCPU-minutes."]}}